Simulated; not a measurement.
{"formula": "CsTaSiSe5", "space_group": "P-1", "property": "relaxed structure and formation energy", "method": {"name": "r²SCAN+rVV10", "program": "dft"}, "notes": ["A learned potential took the relaxation's first steps, and DFT finished it. No distortion of lower symmetry was looked for, except any that an order of spins or orbitals brings, so the crystal may be unstable against one.", "The values with spin–orbit coupling rest on a further run, with no atom moved. All the others leave it out.", "The hull is built from a list of measured and predicted phases of these elements, in the same method. Most of those were relaxed by a learned potential and then loosely by DFT, which in a few left the potential's cell as it was.", "In our tests the cohesive energies of 22 transition metals missed by 0.4 eV per atom on average, and a compound carries its elements' errors in proportion.", "A label such as Se1 counts that element's sites, in the structure's order.", "The formation energy is relative to bcc Cs, bcc Ta, diamond Si and trigonal Se.", "Our list of phases has no other structure of this formula, so none was compared."], "caution": "Some of these results are doubtful; see the notes after them.", "structure": {"cell": {"a": 7.284, "b": 7.341, "c": 9.513, "alpha": 69.65, "beta": 77.98, "gamma": 74.36}, "sites": [["Cs", "2i", 0.0878, 0.3714, 0.322], ["Ta", "2i", 0.2608, 0.9741, 0.9962], ["Si", "2i", 0.4799, 0.6987, 0.3791], ["Se", "2i", 0.0688, 0.7649, 0.9648], ["Se", "2i", 0.1953, 0.8684, 0.2953], ["Se", "2i", 0.2854, 0.1284, 0.7011], ["Se", "2i", 0.4257, 0.2576, 0.9947], ["Se", "2i", 0.4278, 0.6192, 0.6399]], "relaxed_in": "r²SCAN+rVV10", "before_relaxation": {"source": "a guess, made by putting other elements into another crystal's structure, and relaxing or resizing it with learned potentials", "space_group": "P-1", "cell": {"a": 7.343, "b": 7.704, "c": 9.762, "alpha": 67.21, "beta": 77.34, "gamma": 72.9}, "sites": [["Cs", "2i", 0.0933, 0.3613, 0.3163], ["Ta", "2i", 0.2637, 0.9682, 0.9959], ["Si", "2i", 0.4807, 0.6949, 0.3738], ["Se", "2i", 0.0755, 0.7765, 0.9632], ["Se", "2i", 0.1945, 0.8702, 0.2913], ["Se", "2i", 0.2812, 0.1458, 0.7051], ["Se", "2i", 0.4204, 0.249, 0.993], ["Se", "2i", 0.4309, 0.6156, 0.6321]]}}, "values": {"formation_energy_eV_per_atom": -0.938, "energy_above_hull_meV_per_atom": 0, "cohesive_energy_eV_per_atom": 4.37, "band_gap_eV": 0.68, "gap_is_direct": true, "least_direct_gap_eV": 0.68, "density_g_per_cm3": 5.37, "volume_Å3_per_atom": 28.47, "magnetic_order": "none", "formation_energy_with_spin_orbit_eV_per_atom": -0.937, "band_gap_with_spin_orbit_eV": 0.6, "least_direct_gap_with_spin_orbit_eV": 0.6, "dimensions_of_bonding": 3, "is_polar": false, "nearest_neighbours_Å": {"Si–Se": 2.25, "Ta–Se": 2.45, "Cs–Se": 3.61}, "neighbours": {"Cs": "10 Se at 3.61 to 3.90 Å", "Ta": "6 Se at 2.45 to 2.69 Å [TaSe₆ octahedron, angles 79 to 99°]", "Si": "4 Se at 2.25 to 2.32 Å [SiSe₄ tetrahedron, angles 99 to 115°]", "Se1": "2 Ta at 2.46 and 2.69 Å (92° apart) and 2 Cs at 3.61 and 3.68 Å", "Se2": "1 Si at 2.26 Å, 1 Ta at 2.65 Å (Si–Se–Ta 106°) and 3 Cs (1 at 3.65, 1 at 3.85 and 1 at 3.87 Å)", "Se3": "1 Si at 2.25 Å, 1 Ta at 2.62 Å (Si–Se–Ta 109°) and 2 Cs at 3.82 and 3.90 Å", "Se4": "2 Ta at 2.45 and 2.66 Å (90° apart) and 1 Cs at 3.74 Å", "Se5": "2 Si at 2.31 and 2.32 Å (81° apart) and 2 Cs at 3.64 and 3.68 Å"}, "shortest_distances_of_other_pairs_Å": {"Si–Si": 3.01, "Ta–Ta": 3.62, "Ta–Si": 3.93}, "lowest_mixture_of_other_formulas": [{"formula": "Cs2Si2Se5", "space_group": "C2/c", "share_of_atoms": 0.562, "formation_energy_eV_per_atom": -1.002, "structure_is_from": "the Materials Project"}, {"formula": "TaSe3", "space_group": "P2_1/m", "share_of_atoms": 0.25, "formation_energy_eV_per_atom": -0.762, "structure_is_from": "the Materials Project"}, {"formula": "TaSe2", "space_group": "P6_3/mmc", "share_of_atoms": 0.188, "formation_energy_eV_per_atom": -0.938, "structure_is_from": "the Materials Project"}], "energy_above_that_mixture_meV_per_atom": -7}, "notes_on_the_results": {"notes": ["With a gap as narrow as this crystal's, r²SCAN+rVV10 can put the wrong valley lowest, as it does in Ge.", "Through its 6 Se, Ta shares edges with 2 Ta, and corners with 2 Si. Through its 4 Se, Si shares an edge with 1 Si, and corners with 2 Ta. That count leaves out Cs.", "No moments survive from a start with parallel spins.", "The band gap is direct, at Γ.", "At its size, the gap in r²SCAN+rVV10 is typically 20 to 40% too narrow, by our tests, and can be under half the real one."], "on_the_method": {"known_error": "On compounds with a large volume per atom in our tests, it missed measured formation enthalpies by 0.06 eV per atom and volumes by 1.7% on average. Its competing phases and elements may have used any of our builds. Put on one zero, their energies agreed within 0.13 meV per atom in nine of ten, but about one magnetic run in fifty ended in another state."}}, "run_times": {"relaxation_and_ground_state": ["The learned potential PET-MAD, first guess at the structure, which DFT may not use (16 atoms): 16 s on 4 vCPUs (AMD EPYC).", "r²SCAN+rVV10 single point, 4 runs (16 atoms): from 7 s (3×3×3 k-mesh, spin-polarised) to 25 s (96 k-points) on 16 vCPUs, summing to 57 s.", "r²SCAN+rVV10 relaxation (16 atoms, 48 k-points, 7 steps): 29 s on 16 vCPUs (Intel Xeon).", "r²SCAN+rVV10 single point with band energies, 2 runs (16 atoms, 60 k-points): 15 s (bands at 14 k-points) and 51 s (bands at 189 k-points) on 16 vCPUs (Intel Xeon).", "r²SCAN+rVV10+SOC single point with band energies (16 atoms, 32 k-points, bands at 14 k-points): 39 s on 16 vCPUs (Intel Xeon).", "Together these used 52 vCPU-minutes."]}}